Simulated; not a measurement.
{"formula": "Rb2BiPuO6", "space_group": "Fm-3m", "property": "effective masses", "method": {"name": "r²SCAN without spin–orbit coupling or phonons, as the bare bands' conductivity masses, averaged over each edge's carriers at 300 K", "program": "The DFT code and BoltzTraP2 26.3.1", "known_error": "We have no test on magnets or on bands as narrow as its electrons', whose masses depend strongly on the functional, and whose real carriers often hop as small polarons."}, "notes": ["The distance to the next band is the least at one k-point, among the states within 0.1 eV of the edge.", "The masses are averaged over magnetic domains.", "The moments are held in their order, which a real crystal may have lost at 300 K. Another order, even of nearly the same energy, can halve or double a heavy mass.", "In reality an actinide's 5f bands are much changed by spin–orbit coupling and by correlation, which are left out, so the figures for any edge that is made of them are only a rough guide.", "The remaining notes are on the crystal's structure and ground state.", "A partly filled 5f shell has several states in r²SCAN, and a calculation can end in one that is up to 0.1 eV per atom above the lowest, with another gap and another ranking of the magnetic orders.", "r²SCAN puts the filled 5f levels of plutonium too high and the empty ones too low, so the real gap may be much wider than r²SCAN's, as it was by 1.5 to 2 eV in our tests of three dioxides.", "The ground state's two gaps alone don't show whether spin–orbit coupling has inverted the bands.", "With spin–orbit coupling a gap in r²SCAN is usually too narrow, unless the bands are inverted, so it needn't be nearer the real one than the gap without.", "r²SCAN can choose the wrong magnetic order, or give one to a crystal that really has none."], "caution": "The crystal's structure or ground state is in some doubt; see the notes after the results.", "structure": {"cell": {"a": 8.684}, "sites": [["Rb", "8c", 0.25, 0.25, 0.25], ["Bi", "4a", 0, 0, 0], ["Pu", "4b", 0.5, 0.5, 0.5], ["O", "24e", 0.2678, 0, 0]], "relaxed_in": "r²SCAN", "starting_structure": "a calculated one from the Alexandria database"}, "values": {"electron_mass_mₑ": 10, "electron_density_of_states_mass_mₑ": 16, "effective_density_of_conduction_states_at_300_K_per_cm3": 1.6e+21, "distance_to_the_next_conduction_band_of_its_spin_eV": 0.0, "hole_mass_mₑ": 1.7, "hole_density_of_states_mass_mₑ": 1.5, "effective_density_of_valence_states_at_300_K_per_cm3": 4.7e+19, "distance_to_the_next_valence_band_of_its_spin_eV": 0.21}, "ground_state": {"method": "r²SCAN", "program": "dft", "energy_above_hull_meV_per_atom": 0, "magnetic_order": "antiferromagnetic"}, "notes_on_the_results": {"notes": ["Two bands of one spin meet at the conduction bottom, to within 5 meV.", "The magnetic cell is twice as large as the crystal's primitive cell. That folds the bands, so the next band can be the same one, brought from another wavevector.", "The remaining notes are on the crystal's structure and ground state.", "The ground state's moments on plutonium are the spins alone, without the orbital moments that spin–orbit coupling brings. The real moments on plutonium, and their order, may be quite different, or they may vanish."]}, "run_times": {"this_property": ["r²SCAN single point with band energies, 5 runs (20 atoms, 108 k-points, spin-polarised): from 22 s (bands at 28 k-points) to 86 s (bands at 320 k-points) on 16 vCPUs, summing to 4.8 min.", "BoltzTraP2, band interpolation and Boltzmann transport (20 atoms, 18 bands, 172 irreducible k-points): 8 s on 4 vCPUs (Intel Xeon).", "Together these used 77 vCPU-minutes."]}}